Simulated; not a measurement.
{"formula": "Bi2SnTe4", "space_group": "R-3m", "property": "lattice thermal conductivity", "of": {"temperature_K": 600}, "method": {"name": "the phonons' Boltzmann equation with three-phonon, four-phonon and isotope scattering, and wave-like tunnelling between branches, on forces from r²SCAN+rVV10", "program": "The DFT code, phono3py 4.13 and FourPhonon 1.3, with our own scripts for the force constants", "known_error": "In our tests near 300 K, some in PBEsol, crystals that were too anharmonic for this method or had imaginary modes came out at 0.3 to 4 times the measured value."}, "notes": ["The crystal is taken as perfectly ordered, and any mixing of its elements on one kind of site, as in a solid solution, would usually lower the conductivity, and greatly if their masses differ widely.", "An element's sites are numbered in the order in which the structure lists them.", "Wavevectors q are in the reciprocal axes of the conventional cell.", "The vibrations are calculated without spin–orbit coupling, which can shift them with such heavy atoms.", "The remaining notes are on the crystal's structure and ground state.", "Without spin–orbit coupling, the gap in r²SCAN+rVV10 of a compound of Pb, Bi or Po can be far wider than the real one, as it is in PbTe and Bi₂Te₃.", "With spin–orbit coupling a gap in r²SCAN+rVV10 is usually too narrow, so it needn't be nearer the real one than the gap without."], "caution": "Some of these results are doubtful; see the notes after them.", "structure": {"cell": {"a": 4.416, "c": 42.382}, "sites": [["Bi", "6c", 0, 0, 0.4253], ["Sn", "3a", 0, 0, 0], ["Te", "6c", 0, 0, 0.132], ["Te", "6c", 0, 0, 0.2897]], "relaxed_in": "r²SCAN+rVV10", "starting_structure": "a calculated one from the Materials Project"}, "values": {"conductivity_W_per_m_K": null}, "ground_state": {"method": "r²SCAN+rVV10", "program": "dft", "energy_above_hull_meV_per_atom": 0, "magnetic_order": "none"}, "notes_on_the_results": {"notes": ["The conductivity isn't settled, since in displacements as large as thermal motion's at 600 K the cubic forces are 31.4% of the harmonic ones, and we trust force constants of the lattice at rest only up to 30%. Its phonons' widths are on average 7.6% of their frequencies. The fitted force constants give no imaginary phonon.", "Much of the heat would pass by tunnelling between modes, which this method overestimates in a crystal of weakly bound layers, chains or molecules. The solution itself came to 0.65 W/(m K), as a mean over directions. That and the figures below may be far off, and count as no values. In our tests, crystals that were too anharmonic mostly came out at 0.4 to 0.9 times their measured conductivities, but CuI at 4 times. The force constants were fitted to the forces in 114 randomly displaced supercells, with Born charges found by perturbation theory with r²SCAN.", "By direction, the solution came to 0.79 W/(m K) in the plane of a and b, and 0.38 along c. The lowest isn't settled, since much of it is tunnelling between modes, which this method overestimates across weakly bound layers or chains.", "The heat capacity is 1.21 MJ/(m³ K). In displacements as large as classical thermal motion's, the cubic forces are 31% of the harmonic ones. The strongest bonds set that figure, which says little of a loosely held atom. Over all the modes, most of which carry little heat, the phonons' widths are on average 7.6% of their frequencies, and would be 4.6% without four-phonon scattering. Four-phonon collisions make 16% of the scattering of those that carry the heat.", "Half of the heat is carried by phonons below 26 cm⁻¹, and nine tenths below 88, in a spectrum that reaches 144. Half is carried by free paths of over 7.2 nm, in modes that hold 1.7% of the heat capacity. Half is carried by phonons that are faster than 1.2 km/s, and half by those that live longer than 6.2 ps. These medians follow whichever modes still carry the heat, so more scattering can raise them.", "By frequency, in steps of 20 cm⁻¹ from zero, the shares of the heat are 35, 34, 15, 3, 5 and 4%, with 2% above 120. By branch, counted from the lowest at each wavevector, the first 6 carry 25, 22, 21, 5, 7 and 5%, and the other 15 together 16%.", "These are the 8 modes with the largest shares of the heat on this mesh of 1,521 wavevectors, each with its number of equivalent wavevectors, its frequency, speed and lifetime, and their joint share: branch 3 at q = (0, 1/13, 1/3), ×6, 19 cm⁻¹, 2.6 km/s, 17 ps, 3.2%; branch 3 at q = (0, 0, 1/3), ×2, 6 cm⁻¹, 2.2 km/s, 180 ps, 2.9%; branch 3 at q = (1/13, 0, 0), ×6, 20 cm⁻¹, 2.8 km/s, 11 ps, 2.9%; branch 2 at q = (1/13, 0, 1/3), ×6, 10 cm⁻¹, 1.6 km/s, 34 ps, 2.6%; branch 2 at q = (1/13, 0, 0), ×6, 12 cm⁻¹, 1.9 km/s, 20 ps, 2.4%; branch 1 at q = (1/13, 0, 1/3), ×6, 10 cm⁻¹, 1.5 km/s, 31 ps, 1.9%; branch 1 at q = (1/13, 0, 0), ×6, 11 cm⁻¹, 1.7 km/s, 17 ps, 1.6%; branch 2 at q = (1/13, 0, 2/3), ×6, 10 cm⁻¹, 1.1 km/s, 51 ps, 1.5%. The modes nearest Γ also stand for the longer waves that the mesh misses, so their shares, and those of the lowest frequencies, depend on the mesh. The four-phonon rates are sampled at random, so the lifetime and share of a mode that is scattered mostly that way can be far off.", "It would be 17% higher without four-phonon scattering, the same with one isotope of each element, and 1% lower by relaxation times, which treat every collision as resisting the flow. Tunnelling between modes gives 29% of it, or 0.19 W/(m K), which is left out of the shares of the heat above. Our own correction for the longest sound waves, which phono3py's mesh samples poorly, gives 5% of the conductivity. In grains of 100 nm, whose walls scatter every phonon, it is 0.58 W/(m K), or 89% as much. That includes 0.19 W/(m K) of tunnelling, which was calculated again with the walls' scattering added to the modes' widths. Of the heat in those grains, tunnelling aside, half is carried below 30 cm⁻¹ and nine tenths below 93, and the lowest three branches carry 62%. Tunnelling isn't calculated again for the mean values without four-phonon scattering and with one isotope of each element, but is held at 0.19 W/(m K).", "By the fitted force constants, the lowest optical mode at Γ is 29 cm⁻¹, moving the atoms mostly perpendicular to c, with 71% of its kinetic energy on Bi and 29% on Te (24% on Te1); and the lowest mode of the waves that double the cell, at q = (0, 0, 3/2), is 12 cm⁻¹, moving the atoms mostly perpendicular to c, with 45% of its kinetic energy on Bi, 41% on Te (21% on Te2 and 20% on Te1) and 14% on Sn. Under 40 cm⁻¹ the fit can be off by tens of cm⁻¹, and can hide a weak instability. A mode can be low because its atoms are heavy, so these shares needn't show which atom is held most loosely.", "At 600 K its phonons are strongly damped. Heat then also shifts their frequencies, which is left out, and can change the value by a third or more.", "A separate calculation of its harmonic spectrum, by frozen waves, found no imaginary mode at its own wavevectors.", "The remaining notes are on the crystal's structure and ground state.", "Learned potentials relaxed some other structures of this formula and put them higher, and DFT didn't calculate them, so one may still be lower."]}, "run_times": {"this_property": ["Drawing of randomly displaced supercells: 1 s on 4 vCPUs (Intel Xeon).", "r²SCAN+rVV10 single point, 42 runs: from 21 s (21 atoms, 18 k-points) to 2.3 min (35 atoms, 24 k-points) on 4 vCPUs, summing to 40 min.", "r²SCAN+rVV10 single point, 66 runs: from 9 s (21 atoms, 16 k-points) to 42 s (35 atoms, 24 k-points) on 16 vCPUs, summing to 22 min.", "r²SCAN+rVV10 single point, 10 runs (35 atoms, 24 k-points): 4 s each on one H100 GPU, summing to 37 s.", "r²SCAN DFPT permittivity and Born charges with their ground state (7 atoms, 169 k-points, 289-point k-mesh for the density and further k-points of its own for the field's response): 11 min on 4 vCPUs (Intel Xeon Platinum 8488C).", "phono3py and FourPhonon, phonon Boltzmann transport with three-phonon scattering and randomly sampled four-phonon processes, after a fit of force constants to given forces (7 atoms, 1,521 three-phonon q-points): 5.2 min on 16 vCPUs (AMD EPYC).", "Together these used 11 vCPU-hours and 37 s of an H100."]}}